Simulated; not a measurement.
{"formula": "In4As3P", "space_group": "Pmm2", "property": "point defect", "of": {"defect": "Mg on In's site", "site": ["In", "1b", 0, 0.5, 0.0151]}, "method": {"name": "HSE06 supercell at one k-point, with the atoms held where r²SCAN+rVV10 left them after a search in PBEsol, and corrected for its size", "program": "VASP 6.6.1, with our DFT code for the band gap and the permittivities, and pydefect 0.10.1 for the correction", "known_error": "Only two deep acceptors' levels were checked, which were 0.06 and 0.13 eV deeper than measured."}, "notes": ["Only the nearest neighbours are listed, so longer bonds may be left out.", "A shallow level's depth isn't the hybrid's own, since the model takes its mass and permittivity from the study in r²SCAN."], "caution": "Some of these results are doubtful; see the notes after them.", "structure": {"cell": {"a": 4.264, "b": 8.531, "c": 6.032}, "sites": [["In", "1a", 0, 0, 0], ["In", "1b", 0, 0.5, 0.0151], ["In", "2h", 0.5, 0.2559, 0.4998], ["As", "1c", 0.5, 0, 0.2544], ["As", "2g", 0, 0.2536, 0.7538], ["P", "1d", 0.5, 0.5, 0.2532]], "relaxed_in": "r²SCAN+rVV10", "starting_structure": "a calculated one from the Materials Project"}, "values": {"host_band_gap_eV": 0.64, "stable_charges": [0, -1], "transition_levels": [{"charges": "0/-1", "above_valence_band_eV": 0.02, "below_conduction_band_eV": 0.62, "kind": "shallow acceptor"}]}, "ground_state": {"method": "r²SCAN+rVV10", "program": "our DFT code", "energy_above_hull_meV_per_atom": 2, "magnetic_order": "none"}, "notes_on_the_results": {"notes": ["Charges from +1 to −1 were calculated, in a supercell of 48 atoms whose images lie 10.4 Å apart. There, at one mean-value k-point, away from Γ, VASP relaxed ten defect structures with PBEsol, and then, with r²SCAN+rVV10, the best at each charge that the defect held. A relaxation stops, often at its first step in the second functional, once it is predicted to gain under 4 meV more in the first or 8 meV in the second, and that gain is counted. One that runs out of steps may have up to 50 meV left. The size correction (after Kumagai and Oba) uses a static permittivity of 13.7 to 14.4 by axis, from our DFT code's perturbation theory with r²SCAN. That functional gives this crystal a direct gap of only 0.36 eV, so the permittivity is a rough one, from a coarse k-mesh that avoids the points of high symmetry. Of three sites it is on the one that is lowest at a charge of −1, by 0.05 and 0.10 eV in PBEsol. Its other charges were started only there, and on another site its levels may differ.", "VASP then ran HSE06 on two of the defect's structures and on the perfect cell, with the atoms held. Those are the states that were stable in r²SCAN or might become so, and the hybrid hasn't tested any other charge. The valence-band top is the perfect cell's highest level, moved by r²SCAN's step from its k-point to the true top, and the gap of 0.6 eV is HSE06's by our DFT code.", "As the Fermi level rises through the gap, the defect's charge goes from 0 to −1. (0/−1) is shallow: no deeper state of its hole was found, and a hydrogen-like model with a calculated band mass of 0.26 free-electron masses binds it by roughly 0.018 eV. No positive state was found to be stable in the gap.", "Counting from the valence-band top, the study from r²SCAN+rVV10's energies, in the same gap, has (0/−1) shallow, about 0.018 eV from the valence-band top by a hydrogen-like model.", "At a charge of −1, it has 2 P at 2.51 Å and 2 As at 2.58 Å, where In had 2 P at 2.57 Å and 2 As at 2.63 Å.", "In HSE06 some of the charge is in a band at a charge of 0, so that state is left out.", "These further numbers aren't settled. A state at a charge of 0 isn't counted, since some of the charge is in a band. If it is counted, then by HSE06's own states, at 0 and −1, (0/−1) lies 0.21 eV inside the valence band. The energy of so spread a hole depends on the cell. At its one k-point, the perfect crystal's highest filled level lies 0.46 eV below the valence-band top, and the hole gains up to 0.10 eV by exchange with itself.", "The remaining notes are on the crystal's structure and ground state.", "In r²SCAN+rVV10, a gap as narrow as this crystal's is often half the real one, or less."]}, "run_times": {"this_property": ["Our DFT code, r²SCAN single point, 2 runs (8 atoms): 10 s (54 k-points) and 20 s (180 k-points) on 4 vCPUs (AMD EPYC).", "Our DFT code, r²SCAN single point with band energies (8 atoms, 108 k-points, bands at 135 k-points): 10 s on 16 vCPUs (AMD EPYC).", "Our DFT code, r²SCAN single point with band energies, 3 runs (8 atoms, 108 k-points): from 10 s (bands at 4 k-points) to 14 s (bands at 17 k-points) on 4 vCPUs (AMD EPYC), summing to 35 s.", "Our DFT code, HSE06 single point with band energies (8 atoms, 108 k-points, bands at 3 k-points): 2.3 min on 16 vCPUs (AMD EPYC).", "Our DFT code, r²SCAN DFPT permittivity and Born charges with their ground state (8 atoms, 54 k-points): 87 s on 16 vCPUs (AMD EPYC).", "Our DFT code, r²SCAN DFPT Γ-point phonons with their ground state (8 atoms, 54 k-points): 7.7 min on 16 vCPUs (AMD EPYC).", "pydefect, finite-size charge corrections, 10 runs: 2 to 3 s each on 4 vCPUs (AMD EPYC), summing to 25 s.", "Its runs, timed or not, include those on the perfect crystal, and the semilocal search for the defect's structures."]}}